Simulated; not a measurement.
{"material": "amorphous C₄₀Si₃₈N₂₂ at 2.234 g/cm³", "nominal_atomic_percent": {"C": 40.0, "N": 22.0, "Si": 38.0}, "how_its_cells_were_made": "Learned potentials (NEPs) cooled 6 melts of about 100 atoms (starting temperature 3500 to 3900 K) at 7.7 to 34 K/ps, at the stated density. Of several coolings of each, the amorphous one of lowest energy was annealed by the learned potential PET-MAD. The amorphous ones were 6 from NEP89. VASP, in r²SCAN+rVV10 without spin, then relaxed each glass's atoms at 0 K. Springs hindered gas molecules from forming while it was hot. The density is an input. So fast a quench leaves far more dangling bonds than a real film has, and the composition may really crystallise or unmix.", "cell": "Number 1 of 6. One cell's values scatter about the glass's.", "atoms_in_the_cell": {"C": 40, "N": 22, "Si": 38}, "structure": {"method": "A learned potential's quench, last relaxed in r²SCAN+rVV10 by our DFT code.", "cubic_cell_side_angstrom": 11.132, "positions_angstrom": {"C": [[5.5, 6.14, 2.58], [6.11, 3.91, 3.07], [3.06, 10.09, 6.9], [0.34, 1.9, 7.36], [3.7, 3.84, 2.48], [0.98, 0.95, 6.67], [7.01, 10.9, 5.89], [2.29, 7.97, 5.66], [1.76, 9.24, 6.52], [2.8, 7.75, 8.82], [0.03, 6.73, 7.88], [10.41, 10.37, 10.43], [0.72, 9.53, 3.38], [2.4, 6.62, 11.04], [6.68, 5.91, 4.75], [7.94, 6.54, 8.1], [9.96, 10.36, 9.2], [7.52, 1.93, 2.04], [1.31, 5.77, 10.61], [9.41, 10.25, 8.03], [2.79, 4.5, 1.82], [8.04, 0.79, 3.09], [6.5, 9.63, 8.76], [10.97, 4.58, 1.39], [3.1, 7.61, 10.32], [4.74, 3.29, 3.12], [9.92, 3.89, 2.02], [0.04, 10.56, 3.94], [7.88, 3.7, 6.63], [1.84, 1.43, 10.64], [4.78, 6.66, 1.65], [11.08, 2.86, 8.09], [7.98, 9.65, 5.74], [1.93, 2.79, 10.5], [6.14, 5.39, 3.49], [5.62, 8.79, 8.1], [10.81, 3.88, 8.91], [7.27, 3.24, 2.78], [6.41, 7.13, 5.36], [7.79, 2.71, 5.85]], "N": [[10.5, 1.08, 1.39], [3.42, 1.79, 8.31], [5.77, 10.18, 5.57], [3.72, 9.51, 3.99], [6.42, 9.23, 3.08], [4.93, 0.48, 2.6], [8.15, 8.41, 10.74], [6.23, 6.4, 10.31], [9.15, 9.79, 1.91], [4.22, 9.18, 1.21], [4.56, 4.01, 9.7], [5.0, 6.06, 7.76], [4.85, 1.51, 10.92], [9.25, 5.78, 10.62], [2.42, 4.82, 8.14], [3.79, 1.01, 5.3], [3.57, 10.29, 9.78], [2.84, 6.9, 6.08], [2.02, 7.55, 2.52], [6.77, 10.66, 0.72], [10.72, 7.8, 0.87], [1.52, 9.93, 0.75]], "Si": [[5.65, 5.24, 9.14], [9.56, 9.03, 0.4], [9.51, 6.91, 7.06], [3.83, 9.26, 8.39], [3.07, 3.42, 9.01], [2.26, 8.58, 3.89], [5.89, 0.97, 1.17], [0.84, 8.64, 1.76], [3.3, 6.27, 7.66], [7.94, 6.82, 10.02], [4.11, 10.42, 5.41], [5.15, 7.66, 0.08], [4.86, 1.6, 4.0], [7.71, 4.58, 8.32], [1.38, 4.17, 0.54], [3.48, 0.88, 9.88], [0.4, 10.48, 5.81], [6.64, 9.4, 10.65], [6.59, 8.85, 4.77], [7.15, 1.29, 4.73], [9.27, 2.42, 1.06], [2.86, 0.93, 6.85], [4.78, 9.86, 2.64], [9.64, 9.27, 6.43], [5.53, 3.11, 10.82], [10.71, 6.11, 0.43], [2.95, 6.35, 1.7], [0.85, 5.36, 8.83], [1.17, 8.09, 7.97], [9.3, 4.06, 10.03], [8.79, 4.15, 3.31], [6.29, 7.19, 7.24], [7.54, 10.25, 2.25], [9.83, 0.1, 2.7], [7.66, 10.29, 7.57], [0.54, 0.25, 0.27], [8.36, 5.23, 5.36], [3.04, 9.41, 0.07]]}}, "density": {"method": "It's an input.", "g_per_cm3": 2.23}, "pressure": {"method": "The static pressure at that density, in r²SCAN+rVV10 by our DFT code.", "known_error": "It was within 1.5 GPa of VASP's in 19 films. It depends on the quench, and isn't a prediction of a deposited film's stress.", "gpa": -5.2}, "thermal_conductivity": {"method": "Calculated by the harmonic theory of Allen and Feldman, in r²SCAN+rVV10 without spin, by our plane-wave PAW DFT code. That relaxed the cell's atoms again at its volume, to 0.003 eV/Å, and found its force constants by perturbation theory, at 500 eV and the k-point (¼, ¼, ¼). They were interpolated to 4×4×4 wavevectors, with the long-ranged forces of the Born charges. A mode's diffusivity sums its couplings to the others by the heat flux, and we gave that sum's delta function a Gaussian's standard deviation of 1.7 meV, which is four spacings of the lower half of the modes. The modes have Bose–Einstein statistics, and the structure is frozen at every temperature. Anharmonicity, the long free paths of sound waves, any electrons' heat and a film's interfaces are left out.", "known_error": "It failed its check, and can read far too low. For 17 films of silicon nitride, silicon and carbon at room temperature, it gave a median 0.7 of the measured value, and 0.4 to 1.0 for eight in ten. It told them apart no better than one constant does. Hydrogenated silicon came out at a third of the measured value, and a bulk diamond-like carbon at under a tenth. Three carbon films read 0.8 to 1.5 at room temperature, and 0.4 to 0.9 at 100 K.", "cautions": ["Some of these results are doubtful; see the notes after them."], "at_300_k_w_per_m_k": 1.01, "along_x_y_and_z_at_300_k_w_per_m_k": [0.991, 1.06, 0.99], "by_temperature_w_per_m_k": {"100 K": 0.407, "150 K": 0.641, "200 K": 0.811, "250 K": 0.929, "300 K": 1.01, "400 K": 1.12, "500 K": 1.17, "600 K": 1.21}, "notes_on_the_results": {"cautions": ["In this cell, halving or doubling the Gaussian changes the value at 100 K by 15%."]}}, "dielectric_response": {"method": "Perturbation theory in r²SCAN+rVV10 by our DFT code, on a shifted 2×2×2 mesh, with the ions' part from the harmonic modes at Γ. One soft mode can dominate that part in a cell.", "known_error": "These weren't checked against measurements, and defect levels in a quenched cell's gap can inflate them. In 16 cells the electronic constant was a median 7% above that of a method in VASP, and the static one 11%.", "electronic_dielectric_constant": 7.85, "static_dielectric_constant": 11.5, "mean_born_charges_e": {"C": -1.06, "N": -2.78, "Si": 2.73}}, "notes_on_the_results": {"remarks": ["The cells that count have small voids, as 2% of their volume lies over 2.5 Å from any atom."]}, "run_times": ["r²SCAN+rVV10 relaxation, perturbation theory with a field and Allen–Feldman sums in our DFT code (100 atoms): 675 s on 16 vCPUs (AMD EPYC)."]}